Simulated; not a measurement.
{"formula": "Ti2O3", "space_group": "P-1", "property": "core-level shift in X-ray photoemission", "of": {"line": "Ti 2p", "reference": "titanium, in space group 194"}, "method": {"name": "r²SCAN without a U or spin–orbit coupling, with a core electron lifted to the Fermi level on one atom in a supercell of 80 atoms, and the valence electrons relaxed (ΔSCF). Our own script subtracts the reference crystal's result", "program": "VASP 6.6.1", "known_error": "Our only tests on magnets were ten lines of Fe, Co, Ni, NiO, Co₃Sn₂S₂, CuBi₂O₄ and VN (to which r²SCAN gives moments), of which divalent Cu's lay 1.5 eV below the measured one, and the others from 0.7 below to 0.4 above, while in ionic oxides without moments most lines were about 1 eV too high."}, "notes": ["A positive shift is a higher binding energy than the reference's. The initial-state part is from the level's depth in the ground state, and the screening part is positive where the hole is screened less well than in the reference. Satellites, vibrations and surfaces are left out.", "The level's depth is from the crystal's own cell, and the screening part from two runs of the supercell with the same settings, with the hole and without. There the hole's atom is a species of its own, and the others may have softer PAW files.", "The reference was calculated at its measured structure.", "The remaining notes are on the crystal's structure and ground state.", "A real form can lie above another if it is made at high pressure or temperature. DFT can also misrank two forms, as r²SCAN puts rutile above anatase, and hcp Co above bcc.", "r²SCAN+U can choose the wrong magnetic order, or give one to a crystal that really has none.", "A U can give moments to a compound with one d electron that really has none, as it does the metal SrVO₃, and VO₂, whose ions really pair.", "With a U, an order of the d orbitals can distort a crystal far more than it really does."], "caution": "Some of these results are doubtful; see the notes after them.", "structure": {"cell": {"a": 5.151, "b": 5.219, "c": 5.5, "alpha": 118.08, "beta": 90.31, "gamma": 119.2}, "sites": [["Ti", "2i", 0.1432, 0.2901, 0.4471], ["Ti", "2i", 0.3527, 0.7088, 0.0561], ["O", "2i", 0.0566, 0.7963, 0.2407], ["O", "2i", 0.2418, 0.8114, 0.7491], ["O", "2i", 0.4601, 0.5027, 0.2542]], "relaxed_in": "r²SCAN+U (U = 1.4 eV on Ti)", "starting_structure": "a measured one from the Crystallography Open Database"}, "values": {"binding_energy_shift_eV": null, "counted_from": "the Fermi level", "reference_counted_from": "the Fermi level"}, "ground_state": {"method": "r²SCAN+U", "program": "our DFT code", "energy_above_hull_meV_per_atom": 11, "magnetic_order": "antiferromagnetic", "kind_of_order_is_decided_in_this_method": false}, "notes_on_the_results": {"notes": ["Without any hole, VASP's electrons ended with no gap, and so not in the crystal's own state. These numbers are that other state's, and aren't counted as this crystal's values.", "These are the figures that aren't counted. Ti1: 453.90 eV, which is 0.10 higher than in titanium: +1.56 from the level's depth in the ground state, and −1.46 from the screening of the hole. Ti2: 454.01 eV, which is 0.21 higher than in titanium: +1.71 from the level's depth in the ground state, and −1.51 from the screening of the hole.", "The spins were started in the crystal's antiferromagnetic order, but without its U. The reference, titanium, is calculated with no moments allowed, so any shift includes what the moments themselves do. The calculated moment on Ti, if it is real, would split the line into a multiplet. That is left out, since the level is averaged over both spins, so a spectrum's tallest peak may lie elsewhere. The hole changes its atom's valence moment from 0.4 to 1.9 μB at Ti1 and from 0.4 to 1.9 μB at Ti2. A real line then has satellites, and this is the energy of its best screened part.", "Its ground state has a gap, but any that it has in VASP's r²SCAN is too narrow to be told from none on this mesh, so it is treated as a metal.", "The remaining notes are on the crystal's structure and ground state.", "The crystal's structure is within 0.1 Å of space group C2/c.", "The crystal's relaxation began in space group R-3c with 10 atoms in the primitive cell, and didn't keep that symmetry.", "The crystal lies 11 meV per atom above another structure of this formula, one from OQMD in space group Immm.", "The magnetic order is undecided, since a last start reached a state below the one that is given, and no other orders were tried there.", "Relaxed from the opposed order's symmetrised structure and larger moments, the crystal reaches a state with parallel spins that lies 0.8 meV per Ti below the state that is given, with a gap of about 0.7 eV. So it would distort, and the values are the undistorted crystal's."]}, "run_times": {"this_property": ["VASP, r²SCAN ground state with its core levels, 2 runs: 37 s (2 atoms, 6,776 k-points) and 2.0 h (20 atoms, 256 k-points, spin-polarised) on 16 vCPUs (AMD EPYC).", "VASP, r²SCAN ΔSCF core-level binding energy from a ground state and a core-hole run, 3 runs: from 8.3 min (36 atoms, 4×4×4 k-mesh) to 6.4 h (80 atoms, 3×3×3 k-mesh, spin-polarised) on 16 vCPUs, summing to 13 h.", "Together these used 238 vCPU-hours.", "Its runs, timed or not, include those on its reference."]}}